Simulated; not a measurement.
{"formula": "C16H12BF4FeNO2", "space_group": "P-1", "property": "orbital make-up of the electronic states", "method": {"name": "r²SCAN+rVV10, with Löwdin's projections of the states", "program": "our DFT code", "known_error": "In our tests on 61 crystals, our DFT code and VASP agreed within 0.05 eV on a centre and 1 point on a share nine times in ten, but another choice of orbitals often changes a share by 10 to 60% of itself, and typically moves a centre by 0.1 eV, or by 0.3 for an early metal's d and 0.7 for a metal's p."}, "notes": ["Our DFT code projects the states on free atoms' orbitals, made orthogonal by Löwdin's method, and our own script averages over energy, so counts and shares are approximate.", "A shell's centre is the mean energy of the middle 80% of its filled states, over all its element's atoms, and its marks are the means around their 10% and 90% points. Its count includes its share of the bonds, so a formally empty shell has one too.", "Energies are from the valence-band top, and states are counted down to −12 eV. A shell may have gaps between its marks, so its centre is a mean and needn't be a level. Weight in a distant band can pull a mark far out, and the centre too.", "The shares of the highest filled and the lowest empty state are means over any states that are degenerate with them. Those within 0.3 eV can differ, since a flatter band nearby can outweigh that state.", "The rest of the states lies in shells that aren't named, such as most elements' outer s, or in no orbital, as between the atoms. Most metals' empty p shells aren't projected on, so their neighbours' counts and shares take in part of that weight.", "The remaining notes are on the crystal's structure and ground state.", "In a crystal of molecules, the gap in r²SCAN+rVV10 was typically 35 to 45% narrower than by G₀W₀ in our tests."], "caution": "Some of these results are doubtful; see the notes after them.", "structure": {"cell": {"a": 7.7, "b": 9.153, "c": 10.698, "alpha": 89.27, "beta": 78.52, "gamma": 82.22}, "sites": [["N", "2i", 0.2109, 0.1505, 0.2897], ["H", "2i", 0.0457, 0.8422, 0.6018], ["H", "2i", 0.0734, 0.7557, 0.0706], ["H", "2i", 0.0453, 0.1655, 0.6043], ["H", "2i", 0.1497, 0.5092, 0.3217], ["H", "2i", 0.16, 0.4532, 0.554], ["H", "2i", 0.2836, 0.2496, 0.8815], ["H", "2i", 0.3689, 0.3797, 0.0782], ["H", "2i", 0.3595, 0.6356, 0.8564], ["H", "2i", 0.372, 0.1691, 0.6084], ["H", "2i", 0.4117, 0.5161, 0.6434], ["H", "2i", 0.4128, 0.8384, 0.5996], ["H", "2i", 0.4753, 0.1436, 0.1999], ["Fe", "2i", 0.1228, 0.1673, 0.1278], ["B", "2i", 0.3435, 0.7351, 0.2635], ["C", "2i", 0.0021, 0.2864, 0.9927], ["C", "2i", 0.0408, 0.4751, 0.2839], ["C", "2i", 0.049, 0.941, 0.8218], ["C", "2i", 0.074, 0.4067, 0.1622], ["C", "2i", 0.0719, 0.6385, 0.8868], ["C", "2i", 0.0943, 0.155, 0.4018], ["C", "2i", 0.1466, 0.1599, 0.5178], ["C", "2i", 0.132, 0.5029, 0.6484], ["C", "2i", 0.1893, 0.2932, 0.9657], ["C", "2i", 0.2364, 0.3591, 0.0715], ["C", "2i", 0.2492, 0.6089, 0.816], ["C", "2i", 0.2656, 0.0159, 0.053], ["C", "2i", 0.2769, 0.542, 0.6986], ["C", "2i", 0.326, 0.163, 0.5195], ["C", "2i", 0.3849, 0.1506, 0.2914], ["C", "2i", 0.4463, 0.1588, 0.4039], ["O", "2i", 0.1656, 0.0076, 0.7893], ["O", "2i", 0.3515, 0.915, 0.9998], ["F", "2i", 0.1779, 0.8096, 0.245], ["F", "2i", 0.3232, 0.6824, 0.3885], ["F", "2i", 0.3987, 0.618, 0.1755], ["F", "2i", 0.4706, 0.8339, 0.2444]], "relaxed_in": "r²SCAN+rVV10", "starting_structure": "a measured one from the Crystallography Open Database"}, "values": {"filled_shells": {"N 2p": {"electrons_per_atom": 3.5, "centre_eV": -5.13, "lower_mark_eV": -10.2, "upper_mark_eV": -2.0}, "H 1s": {"electrons_per_atom": 0.7, "centre_eV": -5.82, "lower_mark_eV": -9.7, "upper_mark_eV": -3.0}, "Fe 3d": {"electrons_per_atom": 6.7, "centre_eV": -1.49, "lower_mark_eV": -5.7, "upper_mark_eV": -0.3}, "B 2p": {"electrons_per_atom": 0.8, "centre_eV": -6.13, "lower_mark_eV": -6.5, "upper_mark_eV": -5.2}, "C 2p": {"electrons_per_atom": 2.7, "centre_eV": -4.78, "lower_mark_eV": -9.1, "upper_mark_eV": -1.2}, "O 2p": {"electrons_per_atom": 4.4, "centre_eV": -6.15, "lower_mark_eV": -8.8, "upper_mark_eV": -3.3}, "F 2p": {"electrons_per_atom": 5.6, "centre_eV": -3.88, "lower_mark_eV": -6.7, "upper_mark_eV": -2.3}}, "shares_within_0.3_eV_of_the_valence_band_top_percent": {"C 2p": 56, "Fe 3d": 36, "O 2p": 3, "N 2p": 1, "the rest": 4}, "shares_within_0.3_eV_of_the_conduction_band_bottom_percent": {"C 2p": 41, "Fe 3d": 40, "N 2p": 3, "O 2p": 2, "H 1s": 1, "the rest": 13}, "shares_of_the_highest_filled_state_percent": {"C 2p": 79, "Fe 3d": 15, "N 2p": 1, "O 2p": 1, "the rest": 4}, "shares_of_the_lowest_empty_state_percent": {"Fe 3d": 43, "C 2p": 38, "N 2p": 3, "O 2p": 2, "H 1s": 1, "the rest": 13}}, "ground_state": {"method": "r²SCAN+rVV10", "program": "our DFT code", "energy_above_hull_meV_per_atom": 219, "magnetic_order": "none"}, "notes_on_the_results": {"notes": ["What a shell has below the lowest energy that is counted, as in the 2s bands of N, O and F, is left out, so its count can be short. That limit may run through a band here, so the marks and centres of N 2p may depend on it.", "The remaining notes are on the crystal's structure and ground state.", "Its volume ends 9% smaller than in the measured structure from which it began. The calculation leaves out thermal and zero-point expansion."]}, "run_times": {"this_property": ["Our DFT code, r²SCAN+rVV10 single point with density of states (74 atoms, 36 k-points, 288-point k-mesh for the density of states): 2.6 min on 16 vCPUs (AMD EPYC)."]}}